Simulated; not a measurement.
{"conductor": "MoSi2 (C11b)", "boundary": "(112)[1-10] symmetric tilt boundary", "disorientation_deg": 60, "guest": "N as an interstitial", "series": ["The resistance that guests add to the (112)[1-10] symmetric tilt boundary of MoSi2 (C11b)", "The resistance that N adds to conductors' grain boundaries"], "method": "Landauer transmission at zero bias between two semi-infinite perfect crystals, from plane-wave PAW DFT in our DFT code, in r²SCAN, PBEsol and LAK (the meta-GGA of Lebeda, Aschebrock and Kümmel), all on one structure. The junction's potential comes from a slab of 108 atoms, with about 25 Å or more of each crystal, k-points that span 38 Å or more, a Gaussian smearing of 0.1 eV and no search for lower electronic states. The program then solved that slab again with Fermi–Dirac occupations at 300 K, on k-points that it chose for an error of 1% in the resistance (784 inequivalent ones in r²SCAN, where the table of runs counts the first run's). Each crystal's potential comes from a bulk run of its own. The plane waves fade out smoothly around 510 eV in r²SCAN, 480 eV in PBEsol and 570 eV in LAK. The conductance per area, G, is averaged over the electrons' energies at 300 K, with the atoms at rest, and is summed over 1,412 inequivalent k-points in r²SCAN, which the program refined. With G₁ and G₂ the perfect crystals' ballistic conductances, the specific resistance is 1/G − (1/G₁ + 1/G₂)/2, a formula that takes the arriving electrons' directions to be randomised. 1 fΩ m² is 10⁻¹⁵ Ω m². Those sizes and methods are of the cell with 4.89 guests per nm². The clean boundary has the same cutoffs, in its own repeat.", "structure_found_by": "The clean boundary is flat, ordered and at 0 K. 1,605 trials on interatomic potentials, ranked by the learned potential PET-MAD, proposed its forms, at the crystal's own composition. r²SCAN relaxed the best in a periodic bicrystal, whose boundaries are about 14 Å apart, and this is the lowest that ended soundly, or the simplest that ties with it. It was then set between two perfect crystals at r²SCAN's lattice, which were held at the offset of that bicrystal's grains, and r²SCAN relaxed the 21 Å between them again, in a slab with about 7 Å or more of each. At 1.22 guests per nm², a learned potential proposed the guest's sites, r²SCAN relaxed 9 of them, and the lowest sound one was taken. Each denser cell starts from that site in a smaller repeat, with no new search, so it needn't be the lowest form at its coverage, and whether it would form wasn't calculated. Every cell was relaxed as a bicrystal with guests at one of its two boundaries, whose grains could part and slide, and then between perfect crystals as the clean one was. The guests are an ordered array, and not a random one. The dilute guest had no moment over 0.1 μB, so no cell has spin.", "tests": "On 15 ordered grain boundaries in 11 conductors, 25 Å of each crystal in the slab changed the resistance by at most 0.5%. Relaxing a region about 10 Å thicker around each of those boundaries changed its resistance by at most 2%. As a second code, SIESTA with TBtrans repeated 200 of our smaller ordered boundaries in PBEsol, on the same structures and by the same formula. Of those, 95 had a guest, and 183 were drawn at random. It gave no result on 2 more. Our DFT code's whole resistance differed from SIESTA's by a median 1.3%, and by at most 20%. In seven null tests, in which the guest was the host's own atom in a shaken supercell, the resistance came within 1.5% of the clean boundary's, and our margin for a real change is twice that. Without the refined run, what the guests add in the main method moved by a median 0.2% of the clean boundary's resistance, and by at most 3%, in 51 cells of 19 cases. A null test at copper's coherent twin was then 3.6% off, so without that run the margin is 7% at a boundary that reflects under a tenth. None of those 51 cells was of this crystal.", "lab_check": "We found no usable measurement of what a known amount of an impurity adds to a boundary's resistance. On elemental metals' clean boundaries this method missed its lab check, as in earlier studies, since real polycrystals resisted up to several times as much.", "the_dilute_site": {"about": "In r²SCAN, PBEsol and RPBE, on r²SCAN's structures, scaled to each method's lattice, at a fixed length and at 0 K. A negative energy favours the boundary over the guest's lowest such site in the bulk. That form was also relaxed in a larger cell, of 432 sites, and these energies count from there. In 20 tests, twice the area moved such an energy by about 0.04 eV on average (3 to 6% of the mean size), and by 0.2 eV at most. The lab check above isn't of these energies.", "sort": "an added atom", "distance_from_the_boundary's_plane_A": 0.55, "segregation_energy_eV": {"r²SCAN": -1.55, "PBEsol": -1.21, "RPBE": -1.2}}, "by_coverage": [{"guests_per_nm2": 1.22, "guests'_spacing_along_their_rows_and_between_those_A": [9.1, 9.1], "doubts": ["Some of these results are doubtful; see the notes after them."], "results": {"r²SCAN": {"specific_resistance_fOhm_m2": 33.6, "conductance_per_fOhm_m2": 0.02423, "perfect_crystal's_ballistic_conductance_per_fOhm_m2": 0.13, "percent_of_channels_reflected": 81.3, "program's_estimate_of_the_k_sum's_error_in_the_conductance_percent": 0.9}, "PBEsol": {"specific_resistance_fOhm_m2": 29.0, "conductance_per_fOhm_m2": 0.02786, "perfect_crystal's_ballistic_conductance_per_fOhm_m2": 0.144, "percent_of_channels_reflected": 80.7, "program's_estimate_of_the_k_sum's_error_in_the_conductance_percent": 1.0}, "LAK": {"specific_resistance_fOhm_m2": 38.9, "conductance_per_fOhm_m2": 0.02107, "perfect_crystal's_ballistic_conductance_per_fOhm_m2": 0.116, "percent_of_channels_reflected": 81.9, "program's_estimate_of_the_k_sum's_error_in_the_conductance_percent": 0.9}}, "clean_boundary's_specific_resistance_fOhm_m2": {"r²SCAN": 14.8, "PBEsol": 13.7, "LAK": 16.4}, "added_resistance_fOhm_m2": {"r²SCAN": 18.7, "PBEsol": 15.3, "LAK": 22.5}, "added_as_percent_of_the_clean": {"r²SCAN": 126, "PBEsol": 111, "LAK": 137}, "agreement": "All 3 methods with a value have it raise the resistance, by 111% to 137%.", "in_r²SCAN": {"guest's_neighbours_within_1.25_times_its_shortest_bonds_A": {"Si": [1.71, 1.81, 1.81]}, "widening_over_the_clean_boundary_A": 0.05, "grains'_slide_from_the_start_A": 0.11, "largest_change_in_a_distance_under_3.5_A_from_the_start_A": 0.03, "guest's_Bader_charge_e": -2.34}, "notes_on_the_results": {"doubts": ["In r²SCAN and PBEsol and LAK this cell or the clean one lacks the second, refined self-consistent run, so their difference is less sure.", "That matters more in this crystal. ", "In the transmission's longer slab r²SCAN leaves a force of 0.11 eV/Å on a relaxed atom.", "In r²SCAN, PBEsol and LAK: a crystal has few channels. "]}}, {"guests_per_nm2": 2.44, "guests'_spacing_along_their_rows_and_between_those_A": [6.4, 6.4], "doubts": ["Some of these results are doubtful; see the notes after them."], "results": {"r²SCAN": {"specific_resistance_fOhm_m2": 28.6, "conductance_per_fOhm_m2": 0.02753, "perfect_crystal's_ballistic_conductance_per_fOhm_m2": 0.13, "percent_of_channels_reflected": 78.8, "program's_estimate_of_the_k_sum's_error_in_the_conductance_percent": 1.0}, "PBEsol": {"specific_resistance_fOhm_m2": 27.6, "conductance_per_fOhm_m2": 0.029, "perfect_crystal's_ballistic_conductance_per_fOhm_m2": 0.144, "percent_of_channels_reflected": 79.9, "program's_estimate_of_the_k_sum's_error_in_the_conductance_percent": 1.0}, "LAK": {"specific_resistance_fOhm_m2": 30.1, "conductance_per_fOhm_m2": 0.02587, "perfect_crystal's_ballistic_conductance_per_fOhm_m2": 0.116, "percent_of_channels_reflected": 77.8, "program's_estimate_of_the_k_sum's_error_in_the_conductance_percent": 1.0}}, "clean_boundary's_specific_resistance_fOhm_m2": {"r²SCAN": 14.8, "PBEsol": 13.7, "LAK": 16.4}, "added_resistance_fOhm_m2": {"r²SCAN": 13.8, "PBEsol": 13.9, "LAK": 13.7}, "added_as_percent_of_the_clean": {"r²SCAN": 93, "PBEsol": 101, "LAK": 84}, "agreement": "All 3 methods with a value have it raise the resistance, by 84% to 101%.", "in_r²SCAN": {"guest's_neighbours_within_1.25_times_its_shortest_bonds_A": {"Si": [1.72, 1.79, 1.81]}, "widening_over_the_clean_boundary_A": 0.11, "grains'_slide_from_the_start_A": 0.33, "largest_change_in_a_distance_under_3.5_A_from_the_start_A": 0.27, "guest's_Bader_charge_e": -2.34}, "notes_on_the_results": {"doubts": ["In r²SCAN and PBEsol and LAK this cell or the clean one lacks the second, refined self-consistent run, so their difference is less sure.", "That matters more in this crystal. ", "In the transmission's longer slab r²SCAN leaves a force of 0.11 eV/Å on a relaxed atom.", "In r²SCAN, PBEsol and LAK: a crystal has few channels. "]}}, {"guests_per_nm2": 4.89, "guests'_spacing_along_their_rows_and_between_those_A": [4.5, 4.5], "doubts": ["Some of these results are doubtful; see the notes after them."], "results": {"r²SCAN": {"specific_resistance_fOhm_m2": 92.1, "conductance_per_fOhm_m2": 0.01002, "perfect_crystal's_ballistic_conductance_per_fOhm_m2": 0.13, "percent_of_channels_reflected": 92.3, "program's_estimate_of_the_k_sum's_error_in_the_conductance_percent": 0.9}, "PBEsol": {"specific_resistance_fOhm_m2": 74.4, "conductance_per_fOhm_m2": 0.0123, "perfect_crystal's_ballistic_conductance_per_fOhm_m2": 0.144, "percent_of_channels_reflected": 91.5, "program's_estimate_of_the_k_sum's_error_in_the_conductance_percent": 0.9}, "LAK": {"specific_resistance_fOhm_m2": 111, "conductance_per_fOhm_m2": 0.008339, "perfect_crystal's_ballistic_conductance_per_fOhm_m2": 0.116, "percent_of_channels_reflected": 92.8, "program's_estimate_of_the_k_sum's_error_in_the_conductance_percent": 0.9}}, "clean_boundary's_specific_resistance_fOhm_m2": {"r²SCAN": 14.8, "PBEsol": 13.6, "LAK": 16.3}, "added_resistance_fOhm_m2": {"r²SCAN": 77.3, "PBEsol": 60.8, "LAK": 95.0}, "added_as_percent_of_the_clean": {"r²SCAN": 524, "PBEsol": 446, "LAK": 582}, "agreement": "All 3 methods with a value have it raise the resistance, by 446% to 582%.", "in_r²SCAN": {"guest's_neighbours_within_1.25_times_its_shortest_bonds_A": {"Si": [1.71, 1.75, 1.83]}, "widening_over_the_clean_boundary_A": 0.68, "grains'_slide_from_the_start_A": 1.43, "largest_change_in_a_distance_under_3.5_A_from_the_start_A": 1.34, "guest's_Bader_charge_e": -2.34}, "notes_on_the_results": {"doubts": ["From its start at the searched site the grains slid by 1.4 Å, and neighbours' distances changed by up to 1.3 Å. So the boundary has changed its form, and the added resistance includes that.", "In the transmission's longer slab r²SCAN leaves a force of 0.10 eV/Å on a relaxed atom.", "In r²SCAN, PBEsol and LAK: a crystal has few channels. "]}}], "the_boundary": {"about": "In r²SCAN, for the clean boundary in the periodic bicrystal. A bond joins unlike atoms within 3.28 Å. An atom is disturbed if its neighbours lie, as a root mean square, over a tenth of the shortest bond from their places in either grain.", "lattice_constants_A": [3.202, 3.202, 7.818], "energy_J_m2": 1.623, "excess_volume_A3_per_A2": 0.39, "repeat's_area_A2": 20.5, "the_boundary's_plane_is": "a mirror", "disturbed_atoms_per_nm2": 34.2, "net_bonds_missing_per_nm2": 9.8, "shortest_distances_A": {"bicrystal": {"Mo–Mo": 3.16, "Mo–Si": 2.44, "Si–Si": 2.26}, "bulk": {"Mo–Mo": 3.2, "Mo–Si": 2.6, "Si–Si": 2.58}}}, "structure_at_4.89_guests_per_nm2": {"guest's_place_among_the_atoms_between_counted_from_0": 15, "repeat_in_the_plane_A": [[4.528, 0.0, 0.0], [0.0, 4.5174, 0.0]], "lower_crystal": {"fills_the_heights_below_A": 3.746, "vectors_A": [[0.0, 4.5174, 0.0], [-4.528, 0.0, 0.0], [2.264, 1.1347, 1.9591]], "atoms_A": [["Mo", 1.053, 7.336, 4.068], ["Si", 1.053, 5.067, 5.382], ["Si", 1.053, 2.839, 6.673]]}, "atoms_between_A": [["Mo", 1.053, 2.813, 4.062], ["Si", 3.317, 1.692, 4.716], ["Si", 1.053, 0.543, 5.387], ["Mo", 3.317, 3.941, 6.014], ["Si", 1.053, 2.819, 6.678], ["Si", 3.316, 1.673, 7.36], ["Mo", 1.054, 0.546, 7.967], ["Si", 3.312, 3.943, 8.632], ["Si", 1.058, 2.812, 9.309], ["Mo", 3.318, 1.666, 9.897], ["Si", 1.036, 0.617, 10.622], ["Si", 3.362, 3.811, 11.189], ["Mo", 1.054, 2.856, 11.909], ["Si", 1.627, 0.469, 13.024], ["Si", 4.401, 1.914, 13.809], ["N", 3.087, 0.82, 13.922], ["Mo", 0.196, 4.068, 14.904], ["Si", 2.406, 0.601, 15.602], ["Si", 0.245, 1.847, 16.231], ["Mo", 2.481, 2.916, 16.952], ["Si", 0.209, 4.069, 17.507], ["Si", 2.489, 0.673, 18.213], ["Mo", 0.217, 1.811, 18.865], ["Si", 2.478, 2.934, 19.477], ["Si", 0.217, 4.079, 20.151], ["Mo", 2.48, 0.685, 20.822], ["Si", 0.216, 1.804, 21.449], ["Si", 2.481, 2.955, 22.116], ["Mo", 0.217, 4.075, 22.773], ["Si", 2.481, 0.675, 23.412], ["Si", 0.217, 1.827, 24.082], ["Mo", 2.481, 2.946, 24.731]], "upper_crystal": {"fills_the_heights_above_A": 25.049, "vectors_A": [[0.0, -4.5174, 0.0], [4.528, 0.0, 0.0], [-2.264, -1.1347, 1.9591]], "atoms_A": [["Mo", 2.481, 0.702, 20.808], ["Si", 2.481, 2.97, 22.122], ["Si", 2.481, 5.199, 23.413]]}}, "run_times": ["r²SCAN relaxation between two leads, in our DFT code, 4 runs (53 to 213 atoms): 12 to 29 s each on one H200.", "r²SCAN relaxation of a bicrystal and its third vector, in our DFT code, 4 runs (84 to 169 atoms): 8 to 17 s each on one H200.", "r²SCAN transmission in our DFT code, 3 runs (107 to 429 atoms): 123 to 797 s each on one H200.", "PBEsol transmission in our DFT code, 3 runs (107 to 429 atoms): 109 to 598 s each on one H200.", "LAK transmission in our DFT code, 3 runs (107 to 429 atoms): 167 to 1,130 s each on one H200.", "r²SCAN transmission in our DFT code, 2 runs (107 to 215 atoms): 287 to 2,932 s each on 32 vCPUs (AMD EPYC).", "PBEsol transmission in our DFT code, 2 runs (107 to 215 atoms): 963 to 4,299 s each on 32 vCPUs (Intel Xeon).", "LAK transmission in our DFT code, 2 runs (107 to 215 atoms): 1,507 to 5,297 s each on 32 vCPUs (Intel Xeon).", "r²SCAN relaxation of a bicrystal and its third vector, in our DFT code, 2 runs (42 to 43 atoms): 14 to 91 s each on 16 vCPUs (AMD EPYC)."]}